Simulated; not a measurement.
{"formula": "MgCrO4", "space_group": "Cmcm", "property": "band gap under pressure", "method": {"name": "r²SCAN, from cells of slightly less and more volume with the shape and atoms relaxed, at 0 K", "program": "dft", "known_error": "In our tests of r²SCAN on nine mostly stiff crystals without moments, the gap's dE/d ln V was on average 1.0 eV from the measured one and its dE/dP 7 meV per GPa, though a soft crystal's error per GPa can be many times that."}, "notes": ["The remaining notes are on the crystal's structure and ground state.", "In a chromate or an alkali metal's vanadate, the gap in r²SCAN can be too wide, as four were by 15 to 23% in our tests."], "caution": "Some of these results are doubtful; see the notes after them.", "structure": {"cell": {"a": 5.485, "b": 8.314, "c": 6.345}, "sites": [["Mg", "4a", 0, 0, 0], ["Cr", "4c", 0, 0.3587, 0.25], ["O", "8f", 0, 0.2467, 0.0438], ["O", "8g", 0.2479, 0.973, 0.25]], "relaxed_in": "r²SCAN", "starting_structure": "a calculated one from the Materials Project"}, "values": {"gap_slope_with_pressure_meV_per_GPa": 9.5, "gap_slope_with_log_volume_eV": -0.64, "least_direct_gap_slope_with_log_volume_eV": 0.18, "hydrostatic_bulk_modulus_GPa": 67.0}, "ground_state": {"method": "r²SCAN", "program": "dft", "energy_above_hull_meV_per_atom": 0, "band_gap_eV": 2.67, "magnetic_order": "none"}, "notes_on_the_results": {"notes": ["With 2% less and more volume (steps of 0.02 in ln V), and the shape and atoms relaxed, the pressure changes by +1.40 and −1.28 GPa, which is a bulk modulus of 67.0 GPa. Each 1% of volume changes a by 0.10%, b by 0.40% and c by 0.50%.", "The r²SCAN gap changes by +13 meV when squeezed and by −13 meV when stretched, so dE/d ln V is −0.64 eV and dE/dP is 9.5 meV per GPa.", "The least direct gap changes by −4 meV when squeezed and by +3 meV when stretched, so its dE/d ln V is 0.18 eV and its dE/dP is −2.7 meV per GPa.", "A slope of under 1 eV in the volume is within the method's error, so even its sign is unsure."]}, "run_times": {"this_property": ["r²SCAN relaxation in a fixed cell, 6 runs (12 atoms, 288 k-points): from 5 s (2 steps) to 11 s (4 steps) on 16 vCPUs (AMD EPYC), summing to 47 s.", "r²SCAN single point with band energies, 3 runs (12 atoms, 60 k-points, bands at 54 k-points): 9 s each on 4 vCPUs (AMD EPYC), summing to 27 s.", "Together these used 14 vCPU-minutes."]}}